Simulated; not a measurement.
{"formula": "Ca2ScIrO6", "space_group": "P2_1/c", "property": "plasma frequency and Fermi velocity", "method": {"name": "r²SCAN", "program": "The DFT code and BoltzTraP2 26.3.1", "known_error": "In our tests on 28 metals, its plasma frequencies missed the measured ones by 13% in the median and were mostly too high, most of all in the magnets Fe and FeSn, at 1.7 and 2.6 times the measured."}, "notes": ["BoltzTraP2 interpolated the bands from 650 irreducible k-points. The sums over the Fermi surface are at 300 K, without spin–orbit coupling. The plasma frequency is Drude's, unscreened. All electrons are taken to have one mean free path λ, which isn't calculated. Correlations that make electrons heavier are left out.", "These are the figures of the magnetic order that is given, and can change much with that order.", "The remaining notes are on the crystal's structure and ground state.", "Without a U, r²SCAN can turn an insulating oxide or halide with moments into a metal.", "The magnetic orders were compared without spin–orbit coupling, which is strong on Ir, and can change which is lowest.", "r²SCAN can give a metal moments that are too large, or that the real one lacks, and can choose the wrong order."], "caution": "The crystal's structure or ground state is in some doubt; see the notes after the results.", "values": {"plasma_frequency_eV": 1.76, "rms_fermi_velocity_1e5_m_per_s": 2.06, "resistivity_times_mean_free_path_1e-16_ohm_m2": 35.7, "lowest_plasma_frequency_eV": 1.61, "highest_plasma_frequency_eV": 1.88, "resistivity_times_mean_free_path_along_best_axis_1e-16_ohm_m2": 31.5, "resistivity_times_mean_free_path_along_worst_axis_1e-16_ohm_m2": 42.1, "spin_polarisation_of_current_percent": -100}, "structure": {"cell": {"a": 5.443, "b": 5.61, "c": 9.472, "beta": 124.76}, "sites": [["Ca", "4e", 0.2637, 0.0543, 0.7498], ["Sc", "2a", 0, 0, 0], ["Ir", "2d", 0.5, 0, 0.5], ["O", "4e", 0.1648, 0.0286, 0.2579], ["O", "4e", 0.2567, 0.6976, 0.0477], ["O", "4e", 0.3572, 0.2118, 0.0498]], "relaxed_in": "r²SCAN", "starting_structure": "a calculated one from the Alexandria database"}, "ground_state": {"method": "r²SCAN", "program": "dft", "energy_above_hull_meV_per_atom": 0, "magnetic_order": "ferromagnetic"}, "notes_on_the_results": {"notes": ["The plasma frequency is 1.88 eV along b, 1.79 along c and 1.61 normal to the bc plane, with a root mean square of 1.76.", "The resistivity times λ is 31.5 × 10⁻¹⁶ Ω m² along b, 35.1 at 4° from c and 42.1 at 4° from the normal to the bc plane, with a harmonic mean of 35.7.", "The mean plasma frequency is 0.00 eV for the majority spin and 1.76 eV for the minority spin, which add in squares. In these sums the two spins have 0.00 and 0.33 states per eV and atom. With one relaxation time, the current's spin polarisation is 100%, in favour of the minority spin.", "The remaining notes are on the crystal's structure and ground state.", "The gap depends on the magnetic order: on the k-points of the final runs in r²SCAN, an order with opposed spins at +8.5 meV per Ir has a gap of about 0.3 eV, where the given order has none.", "Spin–orbit coupling takes the ground state's density of states at the Fermi level from 0.32 to 0.25 per eV per atom.", "By the formula's charges, its Ir has four 5d electrons, and in an octahedron spin–orbit coupling usually leaves such an ion with no moment (J = 0). So the real crystal may well have no moments on Ir, and no order of them. In our tests K₂OsBr₆ and Ba₂YIrO₆ kept their moments even with the coupling, though both are really non-magnetic (Warzanowski et al., doi:10.1103/PhysRevB.108.125120, 2023; and Hammerath et al., arXiv:1707.06027, 2017)."]}, "run_times": {"this_property": ["r²SCAN single point with band energies, 6 runs (20 atoms, 378 k-points, spin-polarised): from 40 s (bands at 248 k-points) to 60 s (bands at 320 k-points) on 16 vCPUs (AMD EPYC), summing to 5.2 min.", "BoltzTraP2, band interpolation and Boltzmann transport, 3 runs (20 atoms, 8 bands): from 4 s (96 irreducible k-points) to 6 s (650 irreducible k-points) on 4 vCPUs (AMD EPYC), summing to 15 s.", "Together these used 84 vCPU-minutes."]}}